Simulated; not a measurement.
{"formula": "LaNi2GeAs", "space_group": "P4/nmm", "property": "plasma frequency and Fermi velocity", "method": {"name": "r²SCAN", "program": "The DFT code and BoltzTraP2 26.3.1", "known_error": "In our tests on 28 metals, its plasma frequencies missed the measured ones by 13% in the median and were mostly too high, most of all in the magnets Fe and FeSn, at 1.7 and 2.6 times the measured."}, "notes": ["BoltzTraP2 interpolated the bands from 765 irreducible k-points. The sums over the Fermi surface are at 300 K, without spin–orbit coupling. The plasma frequency is Drude's, unscreened. All electrons are taken to have one mean free path λ, which isn't calculated. Correlations that make electrons heavier are left out."], "structure": {"origin_choice": 2, "cell": {"a": 4.166, "c": 9.728}, "sites": [["La", "2c", 0.25, 0.25, 0.2467], ["Ni", "2a", 0.75, 0.25, 0], ["Ni", "2c", 0.25, 0.25, 0.6232], ["Ge", "2b", 0.75, 0.25, 0.5], ["As", "2c", 0.25, 0.25, 0.872]], "relaxed_in": "r²SCAN", "starting_structure": "a calculated one from the Open Quantum Materials Database"}, "values": {"plasma_frequency_eV": 4.36, "rms_fermi_velocity_1e5_m_per_s": 5.08, "resistivity_times_mean_free_path_1e-16_ohm_m2": 13.7, "lowest_plasma_frequency_eV": 3.62, "highest_plasma_frequency_eV": 4.68, "resistivity_times_mean_free_path_along_best_axis_1e-16_ohm_m2": 11.6, "resistivity_times_mean_free_path_along_worst_axis_1e-16_ohm_m2": 21.8}, "ground_state": {"method": "r²SCAN", "program": "dft", "energy_above_hull_meV_per_atom": 37, "magnetic_order": "none"}, "notes_on_the_results": {"notes": ["The plasma frequency is 4.68 eV in the ab plane and 3.62 along c, with a root mean square of 4.36. On their own k-mesh, these sums have 0.48 states per eV and atom at the Fermi level.", "The resistivity times λ is 11.6 × 10⁻¹⁶ Ω m² in the ab plane and 21.8 along c, with a harmonic mean of 13.7."]}, "run_times": {"this_property": ["r²SCAN single point with band energies (10 atoms, 256 k-points, bands at 56 k-points): 15 s on 4 vCPUs (AMD EPYC).", "r²SCAN single point with band energies, 6 runs (10 atoms, 256 k-points): from 9 s (bands at 126 k-points) to 23 s (bands at 320 k-points) on 16 vCPUs (AMD EPYC), summing to 96 s.", "BoltzTraP2, band interpolation and Boltzmann transport, 4 runs (10 atoms, 6 bands): from 3 s (56 irreducible k-points) to 6 s (765 irreducible k-points) on 4 vCPUs (AMD EPYC), summing to 17 s.", "Together these used 28 vCPU-minutes."]}}